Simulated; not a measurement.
{"formula": "Cu2BeSiTe4", "space_group": "I-42m", "property": "point defect", "of": {"defect": "Te vacancy"}, "method": {"name": "DD-RSH-CAM supercell at one k-point, with the atoms held where r²SCAN+rVV10 left them after a search in PBEsol, and corrected for its size", "program": "VASP 6.6.1, with our DFT code for the band gap and the permittivities, and pydefect 0.10.1 for the correction", "known_error": "Seven anion vacancies' levels were 0.2 eV from measured ones on average."}, "notes": ["Charges from +2 to −4 were calculated, in a supercell of 48 atoms whose images lie 10.9 Å apart. There, at one mean-value k-point, away from Γ, VASP relaxed 21 defect structures with PBEsol, and then, with r²SCAN+rVV10, the best at each charge that the defect held. A relaxation stops, often at its first step in the second functional, once it is predicted to gain under 4 meV more in the first or 8 meV in the second, and that gain is counted. One that runs out of steps may have up to 50 meV left. The size correction (after Kumagai and Oba) uses a static permittivity of 11.9 to 12.0 by axis.", "The remaining notes are on the crystal's structure and ground state.", "The ground state's two gaps alone don't show whether spin–orbit coupling has inverted the bands.", "r²SCAN+rVV10 puts Cu's and Ag's filled d levels too high, so such a compound's gap is typically 0.6 to 1.1 eV too narrow, and can close.", "With spin–orbit coupling a gap in r²SCAN+rVV10 is usually too narrow, unless the bands are inverted, so it needn't be nearer the real one than the gap without."], "caution": "Some of these results are doubtful; see the notes after them.", "values": {"host_band_gap_eV": 0.94, "stable_charges": null, "transition_levels": [{"charges": "0/-2", "above_valence_band_eV": null, "below_conduction_band_eV": null}]}, "structure": {"cell": {"a": 5.786, "c": 11.838}, "sites": [["Cu", "4d", 0, 0.5, 0.25], ["Be", "2a", 0, 0, 0], ["Si", "2b", 0, 0, 0.5], ["Te", "8i", 0.244, 0.244, 0.1245]], "relaxed_in": "r²SCAN+rVV10", "starting_structure": "a calculated one, made by putting other elements into a structure from the Materials Project or the Crystallography Open Database and relaxing it with the learned potential PET-OMat"}, "ground_state": {"method": "r²SCAN+rVV10", "program": "our DFT code", "energy_above_hull_meV_per_atom": 33, "magnetic_order": "none"}, "notes_on_the_results": {"notes": ["VASP then ran DD-RSH-CAM on three of the defect's structures and on the perfect cell, with the atoms held. Those are the states that were stable in r²SCAN or might become so, and the hybrid hasn't tested any other charge. The valence-band top is the perfect cell's highest level, moved by r²SCAN's step from its k-point to the true top, and the gap of 0.9 eV is DD-RSH-CAM's by our DFT code. These values leave out spin–orbit coupling, which narrows the ground state's gap by 0.16 eV. DD-RSH-CAM's share of exact exchange falls from 100% at short range to 9% at long range, which is the inverse of the crystal's electronic permittivity, and is half way between at 0.4 Å. In our tests DD-RSH-CAM gives Cu₂O its measured gap, but makes those of CuCl, CuBr and CuI 0.5 to 0.8 eV too wide.", "The study in r²SCAN has these doubts. At a charge of −1 the search missed a lower structure, that of the next charge, so its energy and levels aren't settled. That charge may be the lowest in mid-gap, so the energy there isn't settled. The hybrid ran only on its structures, so a level beside a charge of −1 isn't settled here either.", "As the Fermi level rises through the gap, the defect's charge seems to go from 0 to −2. (0/−2) isn't settled, and came out 0.62 eV above the valence-band top and 0.33 eV below the conduction-band bottom. It takes more than one electron at once (negative U), and there the charge −1 lies 0.12 eV higher. No positive state was found to be stable in the gap.", "Counting from the valence-band top, the study from r²SCAN+rVV10's energies, in HSE06's gap of 0.8 eV, has (0/−2) at 0.61 eV. That puts (0/−2) 0.20 eV below HSE06's conduction-band bottom. Not all of that study's levels are settled.", "At a charge of 0, one Cu atom nearby moves 3.3 Å, into the empty site, and then has 1 Si at 2.37 Å, 1 Be at 2.38 Å, 2 Cu at 2.43 to 2.77 Å and 2 Te at 2.62 to 2.75 Å, while one other Cu atom moves 3.2 Å. At a charge of −2, one Cu atom nearby moves 2.1 Å towards the site, and then has 1 Cu at 2.31 Å, 1 Be at 2.32 Å, 1 Si at 2.48 Å and 1 Te at 2.65 Å, while one other Cu atom moves 2.1 Å towards the site.", "At a charge of −2, DD-RSH-CAM leaves a force of 0.8 eV/Å, net of any in the perfect cell, on an atom, so that state might gain up to some tenths of an eV by relaxing.", "At a charge of 0 it has in effect become Cu on Te's site beside a vacancy of Cu. No barrier to that change was calculated, so a plain vacancy may persist, with other levels. Only the nearest neighbours are listed, so longer bonds may be left out."]}, "run_times": {"this_property": ["Our DFT code, r²SCAN DFPT permittivity and Born charges with their ground state (8 atoms, 200 k-points, further k-points of its own for the field's response): 3.0 min on 4 vCPUs (Intel Xeon 6975P-C).", "Our DFT code, RPA@r²SCAN dielectric matrix at one q-point with its ground state (8 atoms, 4 k-points, 827 empty bands, 150 eV screening cutoff): 19 s on 16 vCPUs (AMD EPYC).", "Our DFT code, DD-RSH-CAM single point, 2 runs (8 atoms, 75 k-points): 39 to 50 s each on 16 vCPUs (AMD EPYC).", "Our DFT code, DD-RSH-CAM's screened stand-in single point with band energies (8 atoms, 75 k-points, bands at 3 k-points): 1.7 min on 16 vCPUs (AMD EPYC).", "Our DFT code, r²SCAN single point, 2 runs (8 atoms): 6 s (75 k-points) and 17 s (200 k-points) on 4 vCPUs.", "Our DFT code, r²SCAN single point with band energies, 3 runs (8 atoms): from 8 s (5×5×5 k-mesh, bands at 4 k-points) to 18 s (147 k-points, bands at 71 k-points) on 4 vCPUs, summing to 35 s.", "Our DFT code, HSE06 single point with band energies (8 atoms, 75 k-points, bands at 3 k-points): 89 s on 16 vCPUs (AMD EPYC).", "Our DFT code, HSE06 single point (8 atoms, 75 k-points): 22 s on 16 vCPUs (AMD EPYC).", "Our DFT code, r²SCAN DFPT Γ-point phonons, permittivity and Born charges with their ground state (8 atoms, 200 k-points, further k-points of its own for the field's response): 2.7 min on 4 vCPUs (AMD EPYC 9R45).", "pydefect, finite-size charge corrections, 23 runs: 1 to 3 s each on 4 vCPUs (AMD EPYC), summing to 55 s.", "Its runs, timed or not, include those on the perfect crystal, and the semilocal search for the defect's structures."]}}